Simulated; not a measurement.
{"formula": "CuZn(SO4)2", "space_group": "P2_1/c", "property": "magnetic ordering temperature, exchange couplings and magnons", "method": {"name": "r²SCAN+U (U = 3 eV on Cu) fit to collinear orders' energies, with a classical Monte Carlo", "program": "The DFT code and UppASD 6.0.2", "known_error": "Our tests had too few crystals with such spins to give its error."}, "notes": ["These values belong to the calculated collinear order, which may well not be the real one, and another order would have others.", "The couplings are from the energies of collinear orders, with the relaxed crystal held. 17 runs were made, in cells of up to 48 atoms. The k-meshes have 18 to 36 points.", "The magnons are from linear spin-wave theory without anisotropy.", "Without a U, this fit gave KCuF₃ five times its measured temperature, so with spins on Cu its temperatures may be far too high.", "The Curie–Weiss temperature is much rougher than an ordering temperature, and can have the wrong sign where couplings compete.", "A coupling's neighbours are the number of such pairs that an atom of its first site has, on average.", "With the same couplings, quantum spins S would have mean-field and Curie–Weiss temperatures (S + 1)/S times as large as these classical ones.", "With a U the couplings and magnons may still be too strong. Classical spins order too low, which can hide that in the temperature.", "The remaining notes are on the crystal's structure and ground state.", "In our tests on ten oxides and oxychlorides of divalent Cu, the gap in r²SCAN with a U missed measured ones by 0.4 eV on average, and was from 1.0 too narrow to 0.4 too wide.", "r²SCAN+U can choose the wrong magnetic order, or give one to a crystal that really has none."], "caution": "Some of these results are doubtful; see the notes after them.", "values": {"neel_temperature_K": 13, "mean_field_temperature_K": 25, "curie_weiss_temperature_K": -26, "model_keeps_the_order": true, "magnon_bandwidth_meV": 13, "fastest_magnon_speed_km_per_s": 8.3, "slowest_magnon_speed_km_per_s": 0.79, "mean_spins_with_what_they_induce_μB": {"Cu": 1.0}, "chief_couplings": [{"pair": "Cu–Cu", "distance_Å": 4.83, "neighbours": 2, "spins": "parallel", "J_meV": 0.03}, {"pair": "Cu–Cu", "distance_Å": 5.81, "neighbours": 4, "spins": "opposed", "J_meV": -1.65}, {"pair": "Cu–Cu", "distance_Å": 7.96, "neighbours": 2, "spins": "parallel", "J_meV": -0.03}, {"pair": "Cu–Cu", "distance_Å": 8.47, "neighbours": 2, "spins": "parallel", "J_meV": -0.03}]}, "structure": {"cell": {"a": 4.83, "b": 8.475, "c": 7.956, "beta": 122.32}, "sites": [["Cu", "2a", 0, 0, 0], ["Zn", "2d", 0.5, 0, 0.5], ["S", "4e", 0.1894, 0.1822, 0.7275], ["O", "4e", 0.1226, 0.6357, 0.9492], ["O", "4e", 0.1855, 0.1392, 0.2407], ["O", "4e", 0.2373, 0.1223, 0.915], ["O", "4e", 0.4684, 0.1319, 0.7144]], "relaxed_in": "r²SCAN+U (U = 3 eV on Cu)", "starting_structure": "a guess, made by putting other elements into another crystal's structure, and relaxing or resizing it with learned potentials"}, "ground_state": {"method": "r²SCAN+U", "program": "dft", "energy_above_hull_meV_per_atom": 0, "magnetic_order": "antiferromagnetic"}, "notes_on_the_results": {"notes": ["They are fitted to E = −Σ J e·e over pairs of unit vectors, so a positive J favours parallel spins. There are 6 couplings, out to 8.5 Å, which take in those of longer bonds. Of the couplings, 2 are too small to tell from none, and taken as none. The fit misses the energies by 0.01 meV per spin, where those energies span 6.7 meV per spin.", "All of one atom's couplings add up to: Cu +6.54 meV. In such a sum each counts as positive where it favours this order. In the model, parallel spins lie 6.6 meV per spin above this order, with the structure held.", "In the model this order is stable against every small turn, so no spiral, canting or other order lies lower.", "In one direction its order has next to no stiffness, since its layers or chains are hardly coupled or since couplings cancel, and a lone layer or chain of such spins never quite orders. So the Monte Carlo's figure is only an estimate: the temperature at which the order spreads across the finite sample that was simulated, or across one of its layers. Whether and where the real crystal orders would depend on its anisotropy and on quantum fluctuations, which are left out."]}, "run_times": {"this_property": ["r²SCAN+U single point, 16 runs (spin-polarised): from 13 s (24 atoms, 36 k-points) to 50 s (48 atoms, 24 k-points) on 16 vCPUs, summing to 6.3 min.", "r²SCAN+U single point (24 atoms, 36 k-points, spin-polarised): 28 s on 4 vCPUs (AMD EPYC).", "UppASD, classical Heisenberg Monte Carlo temperature scan with the model's ground state and spin waves (2 spins and 10 couplings per cell, supercells of some thousands of spins): 17 s on 16 vCPUs (Intel Xeon).", "Together these used 1.8 vCPU-hours."]}}